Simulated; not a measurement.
{"formula": "InAlN2", "space_group": "I-42d", "property": "point defect", "of": {"defect": "interstitial N"}, "method": {"name": "HSE06 supercell at one k-point, with the atoms held where r²SCAN left them after a search in PBEsol, and corrected for its size", "program": "VASP 6.6.1, with our DFT code for the band gap and the permittivities, and pydefect 0.10.1 for the correction", "known_error": "This sort of defect wasn't checked systematically, but donors' levels deeper than 0.1 eV were 0.3 eV from measured ones on average, and anion vacancies' 0.5 eV."}, "notes": ["Charges from +3 to −3 were calculated, in a supercell of 80 atoms whose images lie 10.3 Å apart. There, at one mean-value k-point, away from Γ, VASP relaxed 24 defect structures with PBEsol, and then, with r²SCAN, the best at each charge that the defect held. A relaxation stops, often at its first step in the second functional, once it is predicted to gain under 4 meV more in the first or 8 meV in the second, and that gain is counted. One that runs out of steps may have up to 50 meV left. The size correction (after Kumagai and Oba) uses a static permittivity of 10.1 to 10.4 by axis.", "Each charge's spin was chosen in PBEsol, at a k-point that splits degenerate levels, so a higher one may be the true one. Only its likeliest places were calculated, so a lower one may have been missed. Only the nearest neighbours are listed, so longer bonds may be left out.", "The remaining notes are on the crystal's structure and ground state.", "The gap in r²SCAN is typically 20 to 30% too narrow, by our tests."], "caution": "Some of these results are doubtful; see the notes after them.", "structure": {"cell": {"a": 4.707, "c": 9.184}, "sites": [["In", "4a", 0, 0, 0], ["Al", "4b", 0, 0, 0.5], ["N", "8d", 0.2985, 0.25, 0.125]], "relaxed_in": "r²SCAN", "starting_structure": "a calculated one from the Alexandria database"}, "values": {"host_band_gap_eV": 2.54, "stable_charges": [2, 1, 0], "transition_levels": [{"charges": "+2/+1", "above_valence_band_eV": 0.62, "below_conduction_band_eV": 1.91}, {"charges": "+1/0", "above_valence_band_eV": 1.99, "below_conduction_band_eV": 0.54}]}, "ground_state": {"method": "r²SCAN", "program": "our DFT code", "energy_above_hull_meV_per_atom": 35, "magnetic_order": "none"}, "notes_on_the_results": {"notes": ["VASP then ran HSE06 on five of the defect's structures and on the perfect cell, with the atoms held. Those are the states that were stable in r²SCAN or might become so, and the hybrid hasn't tested any other charge. The valence-band top is the perfect cell's highest level, moved by r²SCAN's step from its k-point to the true top, and the gap of 2.5 eV is HSE06's by our DFT code.", "As the Fermi level rises through the gap, the defect's charge goes from +2 to +1, then 0. (+2/+1) lies 0.62 eV above the valence-band top and 1.91 eV below the conduction-band bottom. (+1/0) lies 1.99 eV above the valence-band top and 0.54 eV below the conduction-band bottom. No negative state was found to be stable in the gap (though the crossing (0/−1) lies only 0.44 eV inside the conduction band).", "Counting from the valence-band top, the study from r²SCAN's energies, in the same gap, has (+3/+2) at 0.12 eV; (+2/+1) at 0.75 eV; (+1/0) at 2.03 eV.", "At a charge of 0, with one unpaired electron and 61% of the atoms' spin on one N, it has 1 N at 1.40 Å. At a charge of +1, with two unpaired electrons and 81% of the atoms' spin on two N, it has 1 N at 1.30 Å. At a charge of +2, with one unpaired electron and 78% of the atoms' spin on two N, it has 1 N at 1.21 Å.", "At a charge of +3, HSE06 leaves a force of 2.8 eV/Å, net of any in the perfect cell, on an atom of a localised state that misses being stable by 0.13 eV, so that state might gain up to some tenths of an eV by relaxing.", "HSE06 often makes so wide a gap too narrow, by a few tenths of an eV or, in the widest, by over 2 eV, so levels may lie further from one edge or both than is given, and one just inside the true gap may be missed.", "The remaining notes are on the crystal's structure and ground state.", "Another structure of this formula, one from the Materials Project in space group Pna2_1, lies 22 meV per atom below the crystal."]}, "run_times": {"this_property": ["Our DFT code, r²SCAN single point (8 atoms, 5×5×5 k-mesh): 5 s on 4 vCPUs (AMD EPYC).", "Our DFT code, HSE06 single point (8 atoms, 5×5×5 k-mesh): 16 s on 16 vCPUs (AMD EPYC).", "Our DFT code, r²SCAN single point with band energies (8 atoms, 6×6×6 k-mesh, bands at 4 k-points): 7 s on 4 vCPUs (AMD EPYC).", "Our DFT code, r²SCAN DFPT Γ-point phonons, permittivity and Born charges with their ground state (8 atoms, 128 k-points, further k-points of its own for the field's response): 21 s on 16 vCPUs (AMD EPYC).", "pydefect, finite-size charge corrections, 32 runs: 2 to 4 s each on 4 vCPUs, summing to 68 s.", "Its runs, timed or not, include those on the perfect crystal, and the semilocal search for the defect's structures."]}}